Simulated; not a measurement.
{"formula": "Li2ZnGe", "space_group": "F-43m", "property": "relaxed structure and ground state", "method": {"name": "vdW-DF-cx", "program": "VASP 6.6.1", "in_general": "The crystal is relaxed with density functional theory in VASP, a plane-wave PAW code, using vdW-DF-cx, a nonlocal van der Waals functional, with spin. DFT starts from a learned potential's guess (PET-MAD or PET-OMat) where that lies near the starting structure, and from the starting structure too where the guess goes far. A few collinear magnetic orders are tried wherever a moment survives, and the relaxation keeps the starting symmetry unless such an order lowers it. All this is at 0 K, for perfectly ordered crystals, without zero-point energy, spin–orbit coupling or a Hubbard U. VASP gives the energies, forces and stresses, and our own optimiser moves the atoms and the cell, with the stress corrected for the finite cutoff."}, "structure": {"cell": {"a": 6.113}, "sites": [["Li", "4a", 0, 0, 0], ["Li", "4c", 0.25, 0.25, 0.25], ["Zn", "4b", 0.5, 0.5, 0.5], ["Ge", "4d", 0.75, 0.75, 0.75]], "relaxed_in": "vdW-DF-cx", "starting_structure": "a measured one from the Crystallography Open Database", "before_relaxation": {"space_group": "F-43m", "cell": {"a": 6.114}, "sites": [["Li", "4a", 0, 0, 0], ["Li", "4c", 0.25, 0.25, 0.25], ["Zn", "4b", 0.5, 0.5, 0.5], ["Ge", "4d", 0.75, 0.75, 0.75]]}}, "values": {"volume_Å3_per_atom": 14.28, "density_g_per_cm3": 4.42, "formation_energy_eV_per_atom": -0.33, "band_gap_eV": 0.06, "least_direct_gap_eV": 0.45, "magnetic_order": "none"}, "measured": ["Measured at an unlisted temperature: a = 6.114 Å (Solid State Sciences 8, 208, 2006; COD 1528672). The relaxed volume is 0.1% smaller."], "notes_on_the_results": {"notes": ["Relaxed Li₂ZnGe: space group F-43m, 4 atoms in the primitive cell, 14.28 Å³ per atom, 4.42 g/cm³", "Neighbours: Li1 has 4 Li at 2.65 Å, 4 Ge at 2.65 Å and 6 Zn at 3.06 Å. Li2 has 4 Zn at 2.65 Å, 4 Li at 2.65 Å and 6 Ge at 3.06 Å. Zn has 10 Li (4 at 2.65 and 6 at 3.06 Å) and 4 Ge at 2.65 Å. Ge has 10 Li (4 at 2.65 and 6 at 3.06 Å) and 4 Zn at 2.65 Å.", "Formation energy: −0.330 eV per atom, from bcc Li (space group Im-3m), hcp Zn (space group P6_3/mmc) and Ge (space group Fd-3m).", "Magnetism: no moments survive from a start with parallel spins.", "Band gap (vdW-DF-cx): 0.06 eV, indirect, from Γ to X. The least direct gap is 0.45 eV, at Γ."]}, "run_times": {"this_calculation": ["VASP, vdW-DF-cx single point, 2 runs (4 atoms): 14 s (8×8×8 k-mesh) and 22 s (5×5×5 k-mesh, spin-polarised, light settings) on 16 vCPUs (AMD EPYC).", "The learned potential PET-OMat, finite-difference Hessian to precondition DFT's relaxation, 3 runs (4 atoms): 7 to 10 s each on 4 vCPUs (AMD EPYC), summing to 25 s.", "VASP, vdW-DF-cx relaxation, 3 runs (4 atoms): from 43 s (7×7×7 k-mesh, 3 steps) to 63 s (2,000 k-points, 3 steps) on 16 vCPUs, summing to 2.5 min.", "VASP, vdW-DF-cx single point with band energies (4 atoms, 9×9×9 k-mesh, bands at 95 k-points): 37 s on 16 vCPUs (AMD EPYC).", "Together these used 61 vCPU-minutes."]}}